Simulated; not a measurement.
{"formula": "PdCu5Au2", "space_group": "I4/mmm", "property": "relaxed structure and formation energy", "method": {"name": "r²SCAN", "program": "our DFT code", "known_error": "On alloys and other crystals with few anions or none in our tests, it missed measured formation enthalpies by 0.05 eV per atom and volumes by 1.5% on average. Its competing phases and elements may have used any of our builds. Put on one zero, their energies agreed within 0.13 meV per atom in nine of ten, but about one magnetic run in fifty ended in another state."}, "notes": ["A learned potential took the relaxation's first steps, and DFT finished it. No distortion of lower symmetry was looked for, except any that an order of spins or orbitals brings, so the crystal may be unstable against one.", "The values with spin–orbit coupling rest on a further run, with no atom moved. All the others leave it out. In our tests on six compounds, our DFT code and VASP differed by 0.01 eV per atom on average in the coupling's effect on the formation energy.", "The hull is built from a list of measured and predicted phases of these elements, in the same method. Most of those were relaxed by a learned potential and then loosely by DFT, which in a few left the potential's cell as it was.", "In our tests the cohesive energies of 22 transition metals missed by 0.4 eV per atom on average, and a compound carries its elements' errors in proportion.", "The states at the Fermi level are averaged over about 0.1 eV.", "A label such as Cu1 counts that element's sites, in the structure's order.", "The formation energy is relative to fcc Pd (ferromagnetic in r²SCAN, unlike the real metal; the moments lower that metal by about 10 meV per Pd atom), fcc Cu and fcc Au.", "Our list of phases has no other structure of this formula, so none was compared."], "values": {"formation_energy_eV_per_atom": -0.081, "energy_above_hull_meV_per_atom": 10, "cohesive_energy_eV_per_atom": 3.88, "band_gap_eV": 0.0, "states_at_fermi_level_per_eV_per_atom": 0.26, "unenhanced_sommerfeld_coefficient_mJ_per_K2_per_mol_of_atoms": 0.62, "density_g_per_cm3": 12.61, "volume_Å3_per_atom": 13.46, "magnetic_order": "none", "formation_energy_with_spin_orbit_eV_per_atom": -0.093, "band_gap_with_spin_orbit_eV": 0.0, "states_at_fermi_level_with_spin_orbit_per_eV_per_atom": 0.27, "dimensions_of_bonding": 3, "is_polar": false, "nearest_neighbours_Å": {"Cu–Au": 2.64, "Cu–Cu": 2.64, "Pd–Cu": 2.64}, "neighbours": {"Pd": "8 Cu at 2.64 Å and 4 Au at 2.73 Å [cuboctahedron]", "Cu1": "8 Cu at 2.64 Å and 4 Au at 2.73 Å [cuboctahedron]", "Cu2": "2 Pd at 2.64 Å, 6 Cu (2 at 2.64 and 4 at 2.73 Å) and 4 Au at 2.64 Å [cuboctahedron]", "Au": "10 Cu (8 at 2.64 and 2 at 2.73 Å) and 2 Pd at 2.73 Å [cuboctahedron]"}, "shortest_distances_of_other_pairs_Å": {"Au–Au": 3.61}, "lowest_mixture_of_other_formulas": [{"formula": "Cu3Au", "space_group": "Pm-3m", "share_of_atoms": 0.5, "formation_energy_eV_per_atom": -0.041, "structure_is_from": "the Materials Project"}, {"formula": "PdCu2Au", "space_group": "I4/mmm", "share_of_atoms": 0.5, "formation_energy_eV_per_atom": -0.14, "structure_is_from": "OQMD"}], "energy_above_that_mixture_meV_per_atom": 10}, "structure": {"cell": {"a": 5.46, "c": 7.226}, "sites": [["Pd", "2a", 0, 0, 0], ["Cu", "2b", 0, 0, 0.5], ["Cu", "8f", 0.25, 0.25, 0.25], ["Au", "4c", 0, 0.5, 0]], "relaxed_in": "r²SCAN", "before_relaxation": {"source": "a calculated one from the Alexandria database", "space_group": "I4/mmm", "cell": {"a": 5.508, "c": 7.384}, "sites": [["Pd", "2a", 0, 0, 0], ["Cu", "2b", 0, 0, 0.5], ["Cu", "8f", 0.25, 0.25, 0.25], ["Au", "4c", 0, 0.5, 0]]}}, "notes_on_the_results": {"notes": ["No lower state came from starting with parallel or opposed spins."]}, "run_times": {"relaxation_and_ground_state": ["The learned potential PET-MAD, first guess at the structure, which DFT may not use (8 atoms): 11 s on 4 vCPUs (AMD EPYC).", "Our DFT code, r²SCAN single point, 10 runs: from 8 s (8 atoms, 7×7×7 k-mesh, light settings) to 25 s (16 atoms, 150 k-points, spin-polarised, light settings) on 4 vCPUs (AMD EPYC), summing to 2.0 min.", "Our DFT code, r²SCAN single point, 2 runs (16 atoms, spin-polarised, light settings): 12 s (192 k-points) and 25 s (256 k-points) on 16 vCPUs (AMD EPYC).", "Our DFT code, r²SCAN relaxation (8 atoms, 7×7×7 k-mesh, 5 steps): 11 s on 4 vCPUs (AMD EPYC).", "Our DFT code, r²SCAN single point with band energies (8 atoms, 432 k-points, bands at 194 k-points): 25 s on 4 vCPUs (AMD EPYC).", "Our DFT code, r²SCAN single point with density of states (8 atoms, 6×6×6 k-mesh, 12×12×12 k-mesh for the density of states): 25 s on 4 vCPUs (AMD EPYC).", "Our DFT code, r²SCAN+SOC single point with density of states (8 atoms, 6×6×6 k-mesh, 12×12×12 k-mesh for the density of states): 16 s on 16 vCPUs (AMD EPYC).", "Together these used 27 vCPU-minutes."]}}